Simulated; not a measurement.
{"formula": "BaGa2Si2O8", "space_group": "C2/c", "property": "surface energy and band edges", "of": {"face": "(1 1 0)", "terminations": ["O, with Si at 0.37 Å beneath it as cut", "O, with Si at 0.43 Å beneath it as cut"]}, "method": {"name": "r²SCAN on a slab, with HSE06 for the band edges that are marked so", "program": "dft", "known_error": "In our tests on ten faces, ionisation energies were on average 0.4 eV off in HSE06 and 0.8 in r²SCAN, and up to 1.1 and 1.7 too low (MgO), and seven faces' affinities 0.3 and 0.4 eV off on average, and up to 0.9 and 1.2; the surface energy is untested."}, "notes": ["The cut parts groups that share a corner in the crystal, and leaves the bridging O on only one of them. Such a face may bond again in a way that wasn't found, and lie much lower.", "The band edges are the crystal's own, and leave out the face's states in the gap, which either side may hold.", "The cut isn't flat, but goes round some atoms.", "The slab's two sides differ, so its energy and stress are their means, and any pair of numbers is in the order of the terminations.", "The slab is bare and stoichiometric. A learned potential (PET-OMat) chose its cut and starting positions, from which r²SCAN relaxed it, with its middle held. A reconstruction may have been missed.", "The remaining notes are on the crystal's structure and ground state.", "A real form can lie above another if it is made at high pressure or temperature. DFT can also misrank two forms, as r²SCAN puts rutile above anatase, and hcp Co above bcc.", "The gap in r²SCAN is typically 20 to 30% too narrow, by our tests."], "caution": "Some of these results are doubtful; see the notes after them.", "values": {"mean_surface_energy_J_per_m2": 1.02, "ionisation_energy_eV": [7.73, 8.0], "electron_affinity_eV": [2.91, 3.18], "ionisation_energy_hse06_eV": [8.56, 8.84], "electron_affinity_hse06_eV": [2.56, 2.84], "filled_surface_states_above_valence_top_eV": 0.88, "mean_tensile_surface_stress_averaged_over_directions_N_per_m": -0.3, "outer_atoms_move_out_from_slab_middle_A": [{"O": -0.52}, {"O": -0.26}]}, "structure": {"cell": {"a": 13.497, "b": 13.243, "c": 8.75, "beta": 100.86}, "sites": [["Ba", "8f", 0.1861, 0.2499, 0.2157], ["Ga", "8f", 0.0762, 0.1239, 0.534], ["Ga", "8f", 0.1301, 0.434, 0.886], ["Si", "8f", 0.0766, 0.3621, 0.5204], ["Si", "8f", 0.1444, 0.0706, 0.9046], ["O", "8f", 0.0447, 0.3676, 0.9917], ["O", "8f", 0.0604, 0.1172, 0.9967], ["O", "8f", 0.1072, 0.2496, 0.4689], ["O", "8f", 0.1159, 0.4308, 0.3894], ["O", "8f", 0.1353, 0.051, 0.3984], ["O", "8f", 0.1376, 0.3838, 0.6951], ["O", "8f", 0.1425, 0.1187, 0.7341], ["O", "8f", 0.2499, 0.1159, 0.0043]], "relaxed_in": "r²SCAN", "starting_structure": "a measured one from the Crystallography Open Database", "slab": {"atoms": 156, "thickness_A": 28.1, "surface_cell": {"a": 8.75, "b": 9.45, "gamma": 82.3}}}, "ground_state": {"method": "r²SCAN", "program": "dft", "energy_above_hull_meV_per_atom": 10, "magnetic_order": "none"}, "notes_on_the_results": {"notes": ["Relaxing forms new Si–O bonds of 1.72 Å in place of severed ones.", "It moves Si atoms by up to 1.3 Å, so the values are of a face that has rearranged, and may no longer end as it was cut.", "The cut breaks 7.3 Ba–O (2.86 to 3.22 Å), 2.4 Ga–O (1.83 to 1.84 Å) and 2.4 Si–O (1.63 to 1.64 Å) bonds per nm², for the two new faces together.", "The remaining notes are on the crystal's structure and ground state.", "The crystal lies 10 meV per atom above another structure of this formula, one built by analogy with a form of BaAl₂Si₂O₈, in space group P2_1/c."]}, "run_times": {"this_property": ["The learned potential PET-OMat, first guess at the structure, which DFT may not use (52 atoms): 12 s on 4 vCPUs (Intel Xeon).", "The learned potential PET-OMat, screening and relaxations of candidate slabs, 5 runs: from 4.8 min (at most 128 atoms, 1 face) to 18 min (at most 200 atoms, 4 faces) on 16 vCPUs (AMD EPYC), summing to 47 min.", "r²SCAN relaxation in a fixed cell, 7 runs (4 k-points, cell with vacuum): from 73 s (104 atoms, 10 steps) to 4.8 min (156 atoms, 22 steps) on 16 vCPUs (AMD EPYC), summing to 16 min.", "r²SCAN single point, 14 runs: from 13 s (52 atoms, 3×3×3 k-mesh) to 3.2 min (156 atoms, 9 k-points, cell with vacuum) on 16 vCPUs (AMD EPYC), summing to 16 min.", "r²SCAN single point with band energies, 4 runs: from 10 s (52 atoms, 12 k-points, bands at 1 k-point) to 5.9 min (156 atoms, 9 k-points, bands at 17 k-points, cell with vacuum) on 16 vCPUs (AMD EPYC), summing to 13 min.", "r²SCAN single point with band energies (52 atoms, 8 k-points, bands at 1 k-point): 26 s on 4 vCPUs (AMD EPYC).", "HSE06 single point (52 atoms, 8 k-points): 27 s on 32 vCPUs (AMD EPYC).", "HSE06 single point, 3 runs (104 atoms, 4 k-points, cell with vacuum): 3.2 to 4.6 min each on 16 vCPUs (AMD EPYC), summing to 12 min.", "Together these used 28 vCPU-hours.", "These runs were for 4 cuts of its faces together."]}}